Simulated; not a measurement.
{"property": "hyperfine couplings of a paramagnetic defect, as ESR and ENDOR would see them", "host": "rock-salt MgO", "formula": "MgO", "defect": "Ga on a site of Mg next to Ga on a site of Mg", "symbol": "Ga_Mg–Ga_Mg", "charge": -1, "spin_S": "1/2", "method": "Every coupling is calculated by DFT, and not measured, in the plane-wave PAW program VASP 6.6.1 (a patched build), with the tensors as in Szász, Hornos, Marsman and Gali (Phys. Rev. B 88, 075202). Each is under its method's name: the screened hybrid HSE06; DD-PBE0, an unscreened hybrid with a share of 1/ε∞ = 0.333 of exact exchange (with ε∞ from r²SCAN in our DFT code); the meta-GGA r²SCAN; or the GGA PBEsol. With less exact exchange a trapped carrier tends to spread further. The cell has 160 sites, on r²SCAN's lattice from our DFT code, with the Γ point alone, a cutoff of 405 eV and the PAW files Ga_d_GW, Mg_pv and O. The starting structure and the spin came from an earlier search over sites, shapes and spins, in r²SCAN and HSE06 in our DFT code. HSE06 relaxed it at that spin, aiming at forces under 0.05 eV/Å. Each method was then made self-consistent at that one structure and spin, from HSE06's orbitals. The contact term includes VASP's perturbative term for the core's polarisation at O, which VASP finds with a GGA's potential in every method. It leaves out the frozen core's polarisation at Ga and Mg. The calculation is scalar-relativistic, with no spin–orbit coupling, and so has no g shift and no orbital term. It has no vibrations either. Nuclear spins, moments and abundances are from EasySpin's table, after Stone (IAEA INDC(NDS)-0658 and 0650).", "lab_check": "For nuclei other than transition-metal guests' own, the method passed its check against 73 measured couplings of 45 centres: HSE06's median error in a coupling's size was 7%, with 65 within 30%. DD-PBE0's was 7%, r²SCAN's 10% and PBEsol's 19%. HSE06's median error in 16 measured quadrupole couplings' sizes was 8%, and 58 of 71 centres had the point group of their source's model. Signs weren't checked, and many of the measured values were read from abstracts or from others' tables. Another 8 measured centres have no finished calculation.", "known_error": "In tests in HSE06 on a few centres, the largest coupling of the atom with the most spin changed by up to 7% in a cell twice as large (5 centres, in SiC, AlN, Si₃N₄ and HfO₂), by up to 3% with a higher cutoff and finer grids (9 centres), and by under 1% when relaxed further (10). In the first two of those tests, weaker couplings changed by up to 11% and 6%. All of those were at the Γ point. For five more centres in smaller cells of InGaZnO₄, In₂O₃ and ZnO, three of them at a mean-value point, the higher cutoff and finer grids changed none by over 4%. In narrower gaps the spin reaches further, and the errors are larger: for Se⁺ in Si, in PBEsol, 512 sites on a mesh changed the nearest Si's coupling by about 20%, and a weaker one by over a factor of two. Each PAW file was tested on a few small radicals or free ions, against all-electron X2C in PySCF in the same functional, with the coupling's operator by our own code. Each isotope below has VASP's error in a for the worst test with s-like spin, and for the worst with pure p or d spin, whose a comes from polarisation alone, where there was such a test. Those errors are percentages of the all-electron HSE06 value, and a positive one lies on the side away from zero. With p or d spin, much of r²SCAN's and PBEsol's difference from HSE06 in a is this error in the core's treatment, so b and the atoms' spins compare the functionals more fairly. The field gradients weren't tested in that way. Quadrupole couplings of B, Zn, Ga, Ge and In may be somewhat off. Searching 61 defects again, with three times the random moves, found a lower state at 7 of their 183 stable charges (4%).", "definitions": "Couplings are for H = S·A·I, with the state's whole spin S, and include the sign of the isotope's magnetic moment. The isotropic part a is the contact term. The axial part b is half of the dipolar principal value of largest size, so an axial tensor has a + 2b along its axis and a − b across it. At g = 2, 28.0 MHz splits a line by 1 mT. Vzz is the electric field gradient's principal value of largest size, and η is |Vxx − Vyy|/|Vzz|. In the methods other than HSE06, b and Vzz are from the principal values whose axes lie nearest to HSE06's. An atom's spin is the net spin, in electrons, of all the space that is nearer to it than to any other atom, so a vacancy's is shared among its neighbours. The parts by angular momentum are those within its PAW sphere, which misses much of a diffuse orbital and can take in some of a neighbour's. Places are in Å from the defect's middle. They and the axes are in the Cartesian frame of the primitive cell below. A small v is a vacancy.", "notes": ["In the search this charge was never the lowest, at any Fermi level in the gap, so it would be seen only out of equilibrium, as after light or irradiation."], "structure_in_HSE06": {"in_words": "One Ga lies on a 6-fold site of Mg, with 6 O at 2.13 to 2.48 Å and 1 Ga at 2.68 Å. One Ga lies on a 6-fold site of Mg, with 6 O at 2.12 to 2.48 Å and 1 Ga at 2.68 Å. Those two atoms are 2.68 Å apart.", "atoms_as_element_x_y_z_spin": ["Ga -0.83 0.00 1.05 0.26", "Ga 0.83 0.00 -1.05 0.26", "O -1.26 0.00 -1.40 0.04", "O 1.27 0.00 1.40 0.04", "O -1.04 0.00 3.20 0.04", "O 1.04 0.00 -3.20 0.04", "O 1.04 -2.22 -1.08 0.05", "O 1.04 2.22 -1.08 0.05", "O -1.04 2.22 1.08 0.05", "O -1.04 -2.22 1.08 0.05", "O -3.27 0.00 1.05 0.05", "O 3.27 0.00 -1.05 0.05", "Mg -1.08 -2.09 -1.07 0.00", "Mg 1.08 -2.09 1.07 0.00", "Mg 1.08 2.09 1.07 0.00", "Mg -1.08 2.09 -1.07 0.00"]}, "spin_on_all_atoms_by_element": {"HSE06": {"Ga": 0.52, "Mg": 0.02, "O": 0.46}, "DD-PBE0": {"Ga": 0.52, "Mg": 0.02, "O": 0.46}, "r²SCAN": {"Ga": 0.52, "Mg": 0.03, "O": 0.46}, "PBEsol": {"Ga": 0.48, "Mg": 0.04, "O": 0.48}}, "isotopes": {"⁶⁹Ga": {"I": "3/2", "γ/2π_MHz/T": 10.248, "Q_barn": 0.171, "natural_abundance_percent": 60.108, "tests_on_radicals": {"with s-like spin": {"all_electron_a_in_HSE06_MHz": 1783, "VASP's_error_percent": {"HSE06": -1, "r²SCAN": -3, "PBEsol": 0}}, "with pure p spin": {"all_electron_a_in_HSE06_MHz": -310, "VASP's_error_percent": {"HSE06": 22, "r²SCAN": 31, "PBEsol": 5}}, "VASP's_error_in_b_in_HSE06_percent": -2}}, "¹⁷O": {"I": "5/2", "γ/2π_MHz/T": -5.774, "Q_barn": -0.0256, "natural_abundance_percent": 0.038, "tests_on_radicals": {"with s-like spin": {"all_electron_a_in_HSE06_MHz": -275, "VASP's_error_percent": {"HSE06": 3, "r²SCAN": 15, "PBEsol": 6}}, "with pure p spin": {"all_electron_a_in_HSE06_MHz": -58.8, "VASP's_error_percent": {"HSE06": 5, "r²SCAN": 69, "PBEsol": 19}}, "VASP's_error_in_b_in_HSE06_percent": 2}}, "²⁵Mg": {"I": "5/2", "γ/2π_MHz/T": -2.608, "Q_barn": 0.199, "natural_abundance_percent": 10.0, "tests_on_radicals": {"with s-like spin": {"all_electron_a_in_HSE06_MHz": -177, "VASP's_error_percent": {"HSE06": 0, "r²SCAN": -6, "PBEsol": 0}}, "VASP's_error_in_b_in_HSE06_percent": 1}}}, "about_the_shells": "No symmetry was imposed on the runs. The approximate point group has those of the crystal's operations that keep the nearby atoms within 0.07 Å (0.2 Å in a flexible network, if its bonds match), and the main spins and their couplings within 15%, in HSE06 or on a mesh if one was run. Spins and tensors are averaged over it, since the supercell and its k-point often have less symmetry than the defect. Where they split like nuclei by more than that, the group found is too low. A shell is the nuclei of one element that lie about as far from the defect's middle and whose principal values match within about 5% of the largest, by symmetry or by chance. Its values are their mean, and its place, neighbours and axis are those of one of them. Only the defect's own atoms, those with the most spin and the most strongly coupled are given, and none that lies nearly as close to the defect's image in the next cell. The values are for one frozen structure, whose spin can be gathered on fewer atoms than ESR finds. A real centre that hops or tunnels between like distortions shows their average, and one on another of the host's sites may differ.", "approximate_point_group": "C2h", "shells": [{"nucleus": "⁶⁹Ga", "count": 2, "role": "the defect's own and the one with the most spin in HSE06", "place_Å": "-0.83 0.00 1.05", "neighbours": "5 O at 2.13 to 2.44 Å", "spin_on_each_atom": {"HSE06": 0.259, "DD-PBE0": 0.261, "r²SCAN": 0.258, "PBEsol": 0.241}, "spin_in_its_sphere_in_HSE06": {"s": 0.256, "p": 0.011, "d": -0.002}, "isotropic_a_MHz": {"HSE06": 5290, "DD-PBE0": 5494, "r²SCAN": 5173, "PBEsol": 4697}, "axial_b_MHz": {"HSE06": 11.7, "DD-PBE0": 13.5, "r²SCAN": 11.4, "PBEsol": 6.78}, "principal_values_in_HSE06_MHz": [5313, 5285, 5271], "quadrupole_coupling_eQVzz/h_MHz": {"HSE06": 7.7, "DD-PBE0": 8.47, "r²SCAN": 7.65, "PBEsol": 5.46}, "η_in_HSE06": 0.64}, {"nucleus": "¹⁷O", "count": 2, "place_Å": "3.27 0.00 -1.05", "from_the_nearest_atom_with_the_most_spin_Å": 2.44, "neighbours": "5 Mg at 2.01 to 2.11 Å", "spin_on_each_atom": {"HSE06": 0.051, "DD-PBE0": 0.052, "r²SCAN": 0.05, "PBEsol": 0.048}, "spin_in_its_sphere_in_HSE06": {"s": 0.007, "p": 0.034}, "isotropic_a_MHz": {"HSE06": -58.5, "DD-PBE0": -62.6, "r²SCAN": -58.9, "PBEsol": -46.4}, "core's_part_of_a_in_HSE06_MHz": 4.96, "axial_b_MHz": {"HSE06": -7.17, "DD-PBE0": -7.44, "r²SCAN": -7.19, "PBEsol": -6.57}, "principal_values_in_HSE06_MHz": [-72.9, -51.4, -51.3], "axis_of_b_in_HSE06": "1.00 0.00 -0.02", "quadrupole_coupling_eQVzz/h_MHz": {"HSE06": 0.21, "DD-PBE0": 0.24, "r²SCAN": 0.18, "PBEsol": 0.12}, "η_in_HSE06": 0.46}, {"nucleus": "¹⁷O", "count": 4, "place_Å": "-1.04 -2.22 1.08", "from_the_nearest_atom_with_the_most_spin_Å": 2.23, "neighbours": "5 Mg at 2.01 to 2.15 Å and 1 Ga at 2.23 Å", "spin_on_each_atom": {"HSE06": 0.047, "DD-PBE0": 0.047, "r²SCAN": 0.047, "PBEsol": 0.048}, "spin_in_its_sphere_in_HSE06": {"s": 0.006, "p": 0.035}, "isotropic_a_MHz": {"HSE06": -53.4, "DD-PBE0": -55.7, "r²SCAN": -54.7, "PBEsol": -47.8}, "core's_part_of_a_in_HSE06_MHz": 5.21, "axial_b_MHz": {"HSE06": -7.53, "DD-PBE0": -7.68, "r²SCAN": -7.53, "PBEsol": -7.25}, "principal_values_in_HSE06_MHz": [-68.4, -46.0, -45.7], "axis_of_b_in_HSE06": "-0.06 1.00 -0.02", "quadrupole_coupling_eQVzz/h_MHz": {"HSE06": -0.45, "DD-PBE0": -0.45, "r²SCAN": -0.49, "PBEsol": -0.52}, "η_in_HSE06": 0.3}, {"nucleus": "¹⁷O", "count": 2, "place_Å": "1.04 0.00 -3.20", "from_the_nearest_atom_with_the_most_spin_Å": 2.16, "neighbours": "5 Mg at 2.07 to 2.14 Å and 1 Ga at 2.16 Å", "spin_on_each_atom": {"HSE06": 0.04, "DD-PBE0": 0.041, "r²SCAN": 0.038, "PBEsol": 0.039}, "spin_in_its_sphere_in_HSE06": {"s": 0.005, "p": 0.028}, "isotropic_a_MHz": {"HSE06": -49.7, "DD-PBE0": -52.1, "r²SCAN": -48.5, "PBEsol": -42.8}, "core's_part_of_a_in_HSE06_MHz": 4.15, "axial_b_MHz": {"HSE06": -6.14, "DD-PBE0": -6.33, "r²SCAN": -5.89, "PBEsol": -5.75}, "principal_values_in_HSE06_MHz": [-62.0, -43.6, -43.6], "axis_of_b_in_HSE06": "0.08 0.00 1.00", "quadrupole_coupling_eQVzz/h_MHz": {"HSE06": -1.27, "DD-PBE0": -1.27, "r²SCAN": -1.3, "PBEsol": -1.29}, "η_in_HSE06": 0.22}, {"nucleus": "¹⁷O", "count": 2, "place_Å": "1.27 0.00 1.40", "from_the_nearest_atom_with_the_most_spin_Å": 2.13, "neighbours": "4 Mg at 1.90 to 2.12 Å and 1 Ga at 2.13 Å", "spin_on_each_atom": {"HSE06": 0.039, "DD-PBE0": 0.036, "r²SCAN": 0.04, "PBEsol": 0.048}, "spin_in_its_sphere_in_HSE06": {"s": -0.001, "p": 0.032}, "isotropic_a_MHz": {"HSE06": 11.5, "DD-PBE0": 14.0, "r²SCAN": 3.32, "PBEsol": 3.19}, "core's_part_of_a_in_HSE06_MHz": 6.08, "axial_b_MHz": {"HSE06": -9.67, "DD-PBE0": -10.0, "r²SCAN": -9.4, "PBEsol": -8.66}, "principal_values_in_HSE06_MHz": [23.3, 19.1, -7.85], "axis_of_b_in_HSE06": "0.73 0.00 -0.68", "quadrupole_coupling_eQVzz/h_MHz": {"HSE06": 2.88, "DD-PBE0": 3.04, "r²SCAN": 2.74, "PBEsol": 2.29}, "η_in_HSE06": 0.11}, {"nucleus": "²⁵Mg", "count": 2, "place_Å": "5.28 0.00 -1.05", "from_the_nearest_atom_with_the_most_spin_Å": 4.45, "neighbours": "6 O at 2.01 to 2.12 Å", "spin_on_each_atom": {"HSE06": 0.004, "DD-PBE0": 0.004, "r²SCAN": 0.004, "PBEsol": 0.004}, "spin_in_its_sphere_in_HSE06": {"s": 0.001, "p": 0.001}, "isotropic_a_MHz": {"HSE06": -2.68, "DD-PBE0": -2.67, "r²SCAN": -2.65, "PBEsol": -2.69}, "axial_b_MHz": {"HSE06": -0.25, "DD-PBE0": -0.25, "r²SCAN": -0.26, "PBEsol": -0.25}, "principal_values_in_HSE06_MHz": [-3.18, -2.43, -2.42], "axis_of_b_in_HSE06": "1.00 0.00 0.01", "quadrupole_coupling_eQVzz/h_MHz": {"HSE06": -5.43, "DD-PBE0": -5.45, "r²SCAN": -5.47, "PBEsol": -4.94}, "η_in_HSE06": 0.17}, {"nucleus": "²⁵Mg", "count": 4, "place_Å": "-1.04 -4.24 1.05", "from_the_nearest_atom_with_the_most_spin_Å": 4.24, "neighbours": "6 O at 2.01 to 2.12 Å", "spin_on_each_atom": {"HSE06": 0.004, "DD-PBE0": 0.004, "r²SCAN": 0.004, "PBEsol": 0.004}, "spin_in_its_sphere_in_HSE06": {"s": 0.001, "p": 0.001}, "isotropic_a_MHz": {"HSE06": -2.46, "DD-PBE0": -2.4, "r²SCAN": -2.47, "PBEsol": -2.78}, "axial_b_MHz": {"HSE06": -0.22, "DD-PBE0": -0.22, "r²SCAN": -0.23, "PBEsol": -0.23}, "principal_values_in_HSE06_MHz": [-2.9, -2.25, -2.23], "axis_of_b_in_HSE06": "0.03 1.00 0.00", "quadrupole_coupling_eQVzz/h_MHz": {"HSE06": -4.44, "DD-PBE0": -4.47, "r²SCAN": -4.47, "PBEsol": -3.94}, "η_in_HSE06": 0.11}, {"nucleus": "²⁵Mg", "count": 2, "place_Å": "1.07 0.00 -5.27", "from_the_nearest_atom_with_the_most_spin_Å": 4.23, "neighbours": "6 O at 2.07 to 2.12 Å", "spin_on_each_atom": {"HSE06": 0.004, "DD-PBE0": 0.004, "r²SCAN": 0.004, "PBEsol": 0.004}, "spin_in_its_sphere_in_HSE06": {"s": 0.001, "p": 0.001}, "isotropic_a_MHz": {"HSE06": -2.48, "DD-PBE0": -2.42, "r²SCAN": -2.36, "PBEsol": -2.65}, "axial_b_MHz": {"HSE06": -0.19, "DD-PBE0": -0.19, "r²SCAN": -0.19, "PBEsol": -0.19}, "principal_values_in_HSE06_MHz": [-2.86, -2.29, -2.28], "axis_of_b_in_HSE06": "-0.03 0.00 1.00", "quadrupole_coupling_eQVzz/h_MHz": {"HSE06": -2.1, "DD-PBE0": -2.11, "r²SCAN": -2.15, "PBEsol": -1.87}, "η_in_HSE06": 0.2}], "agreement_between_methods": {"about": "Each is against HSE06. The overlap is 1 − Σ|s − s′|/Σ(|s| + |s′|) over all atoms, and is 1 where their spins are the same. The counts and the mean are over the shells above that have a principal value of 5 MHz or more in HSE06, and the mean is of the changes' sizes, in the principal value whose axis lies nearest to that of HSE06's largest.", "DD-PBE0": {"overlap_of_the_atoms'_spins": 0.99, "shells_with_the_same_sign_of_a": "5 of 5", "same_strongest_shell": true, "mean_change_in_the_largest_principal_value_percent": 7}, "r²SCAN": {"overlap_of_the_atoms'_spins": 0.99, "shells_with_the_same_sign_of_a": "5 of 5", "same_strongest_shell": true, "mean_change_in_the_largest_principal_value_percent": 9}, "PBEsol": {"overlap_of_the_atoms'_spins": 0.96, "shells_with_the_same_sign_of_a": "5 of 5", "same_strongest_shell": true, "mean_change_in_the_largest_principal_value_percent": 20}}, "host_crystal": {"space_group": "Fm-3m", "primitive_cell_Å": ["2.1019 -2.1019 0.0000", "-2.1019 0.0000 -2.1019", "2.1019 2.1019 0.0000"], "supercell_matrix": [[1, 4, 5], [-1, -2, 3], [3, -2, -1]], "nearest_image_Å": 12.6}, "run_times": ["a rough start in PBEsol or PBEsol+U, an HSE06 relaxation, and the couplings in HSE06 and then in the three other methods, in VASP (160 atoms): 5,621 s on 16 vCPUs (AMD EPYC)."]}